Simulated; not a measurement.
{"formula": "Ir2Al9", "space_group": "P2_1/c", "property": "orbital make-up of the electronic states", "method": {"name": "r²SCAN, with Löwdin's projections of the states", "program": "our DFT code", "known_error": "In our tests on 61 crystals, our DFT code and VASP agreed within 0.05 eV on a centre and 1 point on a share nine times in ten, but another choice of orbitals often changes a share by 10 to 60% of itself, and typically moves a centre by 0.1 eV, or by 0.3 for an early metal's d and 0.7 for a metal's p."}, "notes": ["Our DFT code projects the states on free atoms' orbitals, made orthogonal by Löwdin's method, and our own script averages over energy, so counts and shares are approximate.", "A shell's centre is the mean energy of the middle 80% of its filled states, over all its element's atoms, and its marks are the means around their 10% and 90% points. Its count includes its share of the bonds, so a formally empty shell has one too.", "Energies are from the Fermi level, and states are counted down to −12 eV, or −17 for Al 3p. A shell may have gaps between its marks, so its centre is a mean and needn't be a level. Weight in a distant band can pull a mark far out, and the centre too.", "Densities of states are of both spins, and are converged to about 5%, except beside narrow peaks and in dips. Those at the Fermi level are averaged over about 0.1 eV, so beside a steep edge they take in its tail.", "The rest of the states lies in shells that aren't named, such as most elements' outer s, or in no orbital, as between the atoms. Most metals' empty p shells aren't projected on, so their neighbours' counts and shares take in part of that weight.", "These states are calculated without spin–orbit coupling, which would split Ir 5d."], "structure": {"cell": {"a": 6.356, "b": 6.434, "c": 8.709, "beta": 95.09}, "sites": [["Ir", "4e", 0.2637, 0.1232, 0.8313], ["Al", "2a", 0, 0, 0], ["Al", "4e", 0.0983, 0.7138, 0.2257], ["Al", "4e", 0.2144, 0.1044, 0.5393], ["Al", "4e", 0.3878, 0.6933, 0.4983], ["Al", "4e", 0.4024, 0.0199, 0.2719]], "relaxed_in": "r²SCAN", "starting_structure": "a measured one from the Crystallography Open Database"}, "values": {"filled_shells": {"Ir 5d": {"electrons_per_atom": 8.2, "centre_eV": -3.91, "lower_mark_eV": -5.7, "upper_mark_eV": -1.9}, "Al 3p": {"electrons_per_atom": 2.1, "centre_eV": -4.16, "lower_mark_eV": -8.5, "upper_mark_eV": -0.9}}, "states_at_the_fermi_level_per_eV_per_atom": 0.2, "mean_states_per_eV_per_atom_in_ranges_from_the_fermi_level": {"−1.5 to 0 eV": 0.33, "−0.3 to 0 eV": 0.22, "0 to 0.3 eV": 0.16, "0 to 1.5 eV": 0.23}, "shares_at_the_fermi_level_percent": {"Al 3p": 64, "Ir 5d": 13, "the rest": 22}, "states_at_the_fermi_level_per_eV_per_atom_of_its_element": {"Ir 5d": 0.15, "Al 3p": 0.16}}, "ground_state": {"method": "r²SCAN", "program": "our DFT code", "energy_above_hull_meV_per_atom": 0, "magnetic_order": "none"}, "notes_on_the_results": {"notes": ["Within 1.5 eV of the Fermi level the density of states, per eV and atom and averaged over about 0.1 eV, is highest (0.45) at the lower end of that range. Within 1.5 eV of the Fermi level it is lowest (0.15) at +0.25 eV."]}, "run_times": {"this_property": ["Our DFT code, r²SCAN single point with density of states (22 atoms, 144 k-points, 880-point k-mesh for the density of states): 59 s on 16 vCPUs (Intel Xeon)."]}}